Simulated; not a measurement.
{"formula": "Hf3PdAu2Al3", "space_group": "P-62m", "property": "relaxed structure and formation energy", "method": {"name": "r²SCAN", "program": "our DFT code", "known_error": "On alloys and other crystals with few anions or none in our tests, it missed measured formation enthalpies by 0.05 eV per atom and volumes by 1.5% on average. Its competing phases and elements may have used any of our builds. Put on one zero, their energies agreed within 0.13 meV per atom in nine of ten, but about one magnetic run in fifty ended in another state."}, "notes": ["A learned potential took the relaxation's first steps, and DFT finished it. No distortion of lower symmetry was looked for, except any that an order of spins or orbitals brings, so the crystal may be unstable against one.", "The values with spin–orbit coupling rest on a further run, with no atom moved. All the others leave it out. In our tests on six compounds, our DFT code and VASP differed by 0.01 eV per atom on average in the coupling's effect on the formation energy.", "The hull is built from a list of measured and predicted phases of these elements, in the same method. Most of those were relaxed by a learned potential and then loosely by DFT, which in a few left the potential's cell as it was.", "In our tests the cohesive energies of 22 transition metals missed by 0.4 eV per atom on average, and a compound carries its elements' errors in proportion.", "The states at the Fermi level are averaged over about 0.1 eV.", "The formation energy is relative to hcp Hf, fcc Pd (ferromagnetic in r²SCAN, unlike the real metal; the moments lower that metal by about 10 meV per Pd atom), fcc Au and fcc Al.", "Our list of phases has no other structure of this formula, so none was compared."], "values": {"formation_energy_eV_per_atom": -0.722, "energy_above_hull_meV_per_atom": 0, "cohesive_energy_eV_per_atom": 5.26, "band_gap_eV": 0.0, "states_at_fermi_level_per_eV_per_atom": 0.27, "unenhanced_sommerfeld_coefficient_mJ_per_K2_per_mol_of_atoms": 0.65, "density_g_per_cm3": 11.56, "volume_Å3_per_atom": 17.83, "magnetic_order": "none", "formation_energy_with_spin_orbit_eV_per_atom": -0.756, "band_gap_with_spin_orbit_eV": 0.0, "states_at_fermi_level_with_spin_orbit_per_eV_per_atom": 0.29, "dimensions_of_bonding": 3, "is_polar": false, "nearest_neighbours_Å": {"Au–Al": 2.6, "Pd–Al": 2.62, "Hf–Pd": 2.81}, "neighbours": {"Hf": "1 Pd at 2.81 Å, 4 Au at 2.88 Å, 6 Al (2 at 3.07 and 4 at 3.19 Å) and 4 Hf at 3.49 Å", "Pd": "6 Al at 2.62 Å and 3 Hf at 2.81 Å", "Au": "3 Al at 2.60 Å and 6 Hf at 2.88 Å", "Al": "2 Au at 2.60 Å, 2 Pd at 2.62 Å, 2 Al at 2.82 Å and 6 Hf (2 at 3.07 and 4 at 3.19 Å)"}, "shortest_distances_of_other_pairs_Å": {"Au–Au": 3.88}, "lowest_mixture_of_other_formulas": [{"formula": "HfAuAl", "space_group": "P-62m", "share_of_atoms": 0.5, "formation_energy_eV_per_atom": -0.626, "structure_is_from": "our own calculations"}, {"formula": "Hf2PdAl3", "space_group": "P6_3/mmc", "share_of_atoms": 0.333, "formation_energy_eV_per_atom": -0.683, "structure_is_from": "the Materials Project"}, {"formula": "HfPdAu", "space_group": "I4mm", "share_of_atoms": 0.167, "formation_energy_eV_per_atom": -0.807, "structure_is_from": "OQMD"}], "energy_above_that_mixture_meV_per_atom": -46}, "structure": {"cell": {"a": 6.716, "c": 4.107}, "sites": [["Hf", "3f", 0.4178, 0, 0], ["Pd", "1a", 0, 0, 0], ["Au", "2d", "1/3", "2/3", 0.5], ["Al", "3g", 0.7575, 0, 0.5]], "relaxed_in": "r²SCAN", "before_relaxation": {"source": "a calculated one from the Open Quantum Materials Database", "space_group": "P-62m", "cell": {"a": 6.756, "c": 4.117}, "sites": [["Hf", "3f", 0.4168, 0, 0], ["Pd", "1a", 0, 0, 0], ["Au", "2d", "1/3", "2/3", 0.5], ["Al", "3g", 0.7572, 0, 0.5]]}}, "notes_on_the_results": {"notes": ["The relaxed crystal is itself among the listed phases, one from Alexandria.", "No lower state came from starting with parallel spins."]}, "run_times": {"relaxation_and_ground_state": ["The learned potential PET-MAD, first guess at the structure, which DFT may not use (9 atoms): 14 s on 4 vCPUs (AMD EPYC).", "Our DFT code, r²SCAN single point, 5 runs (9 atoms): from 11 s (243 k-points, light settings) to 23 s (768 k-points) on 4 vCPUs (AMD EPYC), summing to 86 s.", "Our DFT code, r²SCAN relaxation (9 atoms, 324 k-points, 5 steps): 23 s on 4 vCPUs (AMD EPYC).", "Our DFT code, r²SCAN single point with band energies (9 atoms, 360 k-points, bands at 134 k-points): 14 s on 16 vCPUs (AMD EPYC).", "Our DFT code, r²SCAN single point with density of states (9 atoms, 175 k-points, 1,400-point k-mesh for the density of states): 22 s on 4 vCPUs (AMD EPYC).", "Our DFT code, r²SCAN+SOC single point with density of states (9 atoms, 175 k-points, 1,400-point k-mesh for the density of states): 30 s on 16 vCPUs (AMD EPYC).", "Together these used 21 vCPU-minutes."]}}